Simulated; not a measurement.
{"formula": "BaHfOS2", "space_group": "P4/mmm", "property": "refractive index and optical absorption", "method": {"name": "r²SCAN by independent particles, moved to HSE06's gap, without excitons, local fields, phonons or spin–orbit coupling", "program": "dft", "known_error": "In our tests on 54 crystals with direct gaps over 1.2 eV, it missed the refractive index measured below the gap by 3% on average, while Abbe numbers were about a quarter too high, and absorption near the edge was often only half the measured."}, "notes": ["The onsets share the error of HSE06's gap. In our tests on 150 semiconductors to which it gave 1 to 4 eV, HSE06 missed the measured gap by 0.3 eV on average, and was up to about 1 eV too narrow in ionic ones.", "The remaining notes are on the crystal's structure and ground state.", "The gap in r²SCAN is typically 20 to 30% too narrow, by our tests."], "caution": "Some of these results are doubtful; see the notes after them.", "values": {"refractive_index_at_long_wavelengths": 2.43, "electronic_permittivity": 5.91, "refractive_index_at_589_nm": 2.63, "refractive_index_at_589_nm_by_polarisation": {"across c": 2.75, "along c": 2.38}, "birefringence_at_long_wavelengths": 0.21, "birefringence_at_589_nm": 0.365, "abbe_number": null, "onset_of_direct_absorption_at_1_per_μm_eV": 2.22, "onset_above_band_gap_eV": 0.19, "onset_of_direct_absorption_at_10_per_μm_eV": 3.2, "direct_absorption_at_589_nm_per_μm": 0, "efficiency_of_an_ideal_solar_cell_0.5_μm_thick_by_direct_absorption_percent": 15.7}, "structure": {"cell": {"a": 5.128, "c": 4.062}, "sites": [["Ba", "1a", 0, 0, 0], ["Hf", "1d", 0.5, 0.5, 0.5], ["O", "1c", 0.5, 0.5, 0], ["S", "2e", 0, 0.5, 0.5]], "relaxed_in": "r²SCAN", "starting_structure": "a calculated one from the Alexandria database"}, "ground_state": {"method": "r²SCAN", "program": "dft", "energy_above_hull_meV_per_atom": 89, "magnetic_order": "none"}, "notes_on_the_results": {"notes": ["Every transition is moved up by 0.56 eV, which makes the least direct gap 2.18 eV, as in HSE06. The band gap in HSE06 is 2.03 eV, and without phonons nothing is absorbed between the two.", "The transition across r²SCAN's least direct gap, at Γ, is allowed: its Kane energy 2|p|²/m is 2.25 eV, as a mean over polarisations (3.4 across c and 0.00 along c). That is summed over the 3 transitions within about 0.03 eV of the lowest.", "Some polarisation reaches 1 per μm at 2.20 eV, and at 3.67 eV all of them do, a spread of 1.47 eV. By axis, it is first reached at 2.20 eV across c and 3.67 eV along c.", "Up to 9 eV, the mean ε₂, smoothed by 0.1 eV, has peaks of 8.4 at 5.7 eV and 7.2 at 7.8 eV.", "The mean index rises by 0.1412 from 656 to 486 nm, for an Abbe number of 11.6, which doesn't count, since the crystal absorbs at or near those wavelengths.", "Sunlight (AM1.5G) offers 14.0 mA/cm² above the band gap of 2.03 eV, of which a film 500 nm thick on a mirror, with no reflection at its front, absorbs 9.9 by direct transitions. With only the radiative loss of a perfect absorber with that gap, a film's efficiency would be 15.7%.", "Spin–orbit coupling, which is left out, narrows the least direct gap by 0.09 eV, and may move the onsets by as much. The absorption at 589 nm could then be much stronger."]}, "run_times": {"this_property": ["HSE06 single point with band energies (5 atoms, 108 k-points, bands at 3 k-points): 12 s on 16 vCPUs (AMD EPYC).", "r²SCAN single point with independent-particle optics (5 atoms, 144 k-points, 36-point k-mesh for the optics, 58 bands, k·p interpolation between the k-points): 23 s on 4 vCPUs (AMD EPYC).", "r²SCAN single point with independent-particle optics (5 atoms, 144 k-points, 1 k-point for the optics, 19 empty bands): 8 s on 4 vCPUs (AMD EPYC).", "Together these used 5.3 vCPU-minutes."]}}